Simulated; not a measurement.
{"formula": "SrFe3(P2O7)2", "space_group": "P2_1/c", "property": "effective masses", "method": {"name": "r²SCAN+U without spin–orbit coupling or phonons, as the bare bands' conductivity masses, averaged over each edge's carriers at 300 K", "program": "The DFT code and BoltzTraP2 26.3.1"}, "notes": ["A carrier's mass is the harmonic mean over directions.", "The distance to the next band is the least at one k-point, among the states within 0.1 eV of the edge.", "The moments are held in their order, which a real crystal may have lost at 300 K. Another order, even of nearly the same energy, can halve or double a heavy mass.", "Values are capped at 50 mₑ. A heavier mass is only rough, and the interpolation's noise can make it far too light.", "These masses can depend strongly on the U, and with the same U two codes differed by a quarter in one of our tests. Real carriers in such a crystal may hop as small polarons, which are left out.", "Coordinates of k are in the reciprocal axes of the conventional cell.", "The remaining notes are on the crystal's structure and ground state.", "In our tests on oxides, the gap in r²SCAN with a U missed measured ones by 0.5 eV on average, and was about as often too wide as too narrow.", "r²SCAN+U can choose the wrong magnetic order, or give one to a crystal that really has none."], "caution": "Some of these results are doubtful; see the notes after them.", "structure": {"cell": {"a": 7.569, "b": 7.756, "c": 9.605, "beta": 112.14}, "sites": [["Sr", "2a", 0, 0, 0], ["Fe", "2b", 0.5, 0, 0], ["Fe", "4e", 0.3104, 0.1236, 0.4715], ["P", "4e", 0.1026, 0.0544, 0.7033], ["P", "4e", 0.3875, 0.7048, 0.1932], ["O", "4e", 0.0971, 0.5108, 0.8049], ["O", "4e", 0.1171, 0.1789, 0.5876], ["O", "4e", 0.184, 0.6302, 0.1794], ["O", "4e", 0.2245, 0.1116, 0.865], ["O", "4e", 0.3416, 0.6246, 0.6099], ["O", "4e", 0.4713, 0.578, 0.1141], ["O", "4e", 0.5002, 0.7163, 0.3618]], "relaxed_in": "r²SCAN+U (U = 2.5 eV on Fe)", "starting_structure": "a calculated one from the Materials Project"}, "values": {"electron_mass_mₑ": "over 50", "electron_masses_by_direction_mₑ": {"at 2° from a": "over 50", "at 2° from the normal to the ab plane": "over 50", "along b": "over 50"}, "electron_density_of_states_mass_mₑ": 16, "effective_density_of_conduction_states_at_300_K_per_cm3": 1.7e+21, "conduction_bottom_at": "Γ", "distance_to_the_next_conduction_band_of_its_spin_eV": 0.19, "hole_mass_mₑ": 44, "hole_masses_by_direction_mₑ": {"along b": 15, "along a": "over 50", "normal to the ab plane": "over 50"}, "hole_density_of_states_mass_mₑ": 18, "effective_density_of_valence_states_at_300_K_per_cm3": 1.9e+21, "valence_top_at": "zone-boundary point k = (0.5, 0.5, −0.5)", "distance_to_the_next_valence_band_of_its_spin_eV": 0.07}, "ground_state": {"method": "r²SCAN+U", "program": "dft", "energy_above_hull_meV_per_atom": 0, "magnetic_order": "antiferromagnetic"}, "notes_on_the_results": {"notes": ["Electrons, whose edge lies at Γ: 55 mₑ at 2° from a, 220 at 2° from the normal to the ab plane and 620 along b, with a harmonic mean of 120. Their density-of-states mass, with all bands and valleys, is 16.4 mₑ. At the edge's own wavevector, the next band of its spin lies 0.22 eV higher. Among the states within 0.1 eV of the edge, that vertical distance falls to about 0.19 eV.", "Holes, whose edge lies at the zone-boundary point k = (0.5, 0.5, −0.5): 15.0 mₑ along b, 670 along a and 26000 normal to the ab plane, with a harmonic mean of 44.0. Their density-of-states mass, with all bands and valleys, is 18.1 mₑ. At the edge's own wavevector, the next band of its spin lies 0.22 eV lower. Among the states within 0.1 eV of the edge, that vertical distance falls to about 0.07 eV."], "on_the_method": {"known_error": "We have no test on magnets or on bands as narrow as its electrons' and holes', whose masses depend strongly on the functional and the U, and whose real carriers often hop as small polarons."}}, "run_times": {"this_property": ["r²SCAN+U single point with band energies, 4 runs (44 atoms, 80 k-points, spin-polarised): from 1.8 min (bands at 61 k-points) to 3.1 min (bands at 320 k-points) on 16 vCPUs (AMD EPYC), summing to 9.3 min.", "BoltzTraP2, band interpolation and Boltzmann transport (44 atoms, 20 bands, 116 irreducible k-points): 7 s on 4 vCPUs (AMD EPYC).", "Together these used 2.5 vCPU-hours."]}}